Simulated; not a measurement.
{"formula": "Pt2AgB", "space_group": "R-3m", "property": "relaxed structure and formation energy", "method": {"name": "r²SCAN", "program": "our DFT code", "known_error": "On alloys and other crystals with few anions or none in our tests, it missed measured formation enthalpies by 0.05 eV per atom and volumes by 1.5% on average. Its competing phases and elements may have used any of our builds. Put on one zero, their energies agreed within 0.13 meV per atom in nine of ten, but about one magnetic run in fifty ended in another state."}, "notes": ["A learned potential took the relaxation's first steps, and DFT finished it. No distortion of lower symmetry was looked for, except any that an order of spins or orbitals brings, so the crystal may be unstable against one.", "The values with spin–orbit coupling rest on a further run, with no atom moved. All the others leave it out. In our tests on six compounds, our DFT code and VASP differed by 0.01 eV per atom on average in the coupling's effect on the formation energy.", "The hull is built from a list of measured and predicted phases of these elements, in the same method. Most of those were relaxed by a learned potential and then loosely by DFT, which in a few left the potential's cell as it was.", "In our tests the cohesive energies of 22 transition metals missed by 0.4 eV per atom on average, and a compound carries its elements' errors in proportion.", "The states at the Fermi level are averaged over about 0.1 eV.", "The formation energy is relative to fcc Pt, fcc Ag and α-rhombohedral B."], "structure": {"cell": {"a": 3.143, "c": 20.185}, "sites": [["Pt", "6c", 0, 0, 0.2237], ["Ag", "3a", 0, 0, 0], ["B", "3b", 0, 0, 0.5]], "relaxed_in": "r²SCAN", "before_relaxation": {"source": "a calculated one from the Alexandria database", "space_group": "R-3m", "cell": {"a": 3.106, "c": 21.077}, "sites": [["Pt", "6c", 0, 0, 0.2242], ["Ag", "3a", 0, 0, 0], ["B", "3b", 0, 0, 0.5]]}}, "values": {"formation_energy_eV_per_atom": -0.124, "energy_above_hull_meV_per_atom": 90, "cohesive_energy_eV_per_atom": 5.23, "band_gap_eV": 0.0, "states_at_fermi_level_per_eV_per_atom": 0.25, "unenhanced_sommerfeld_coefficient_mJ_per_K2_per_mol_of_atoms": 0.59, "density_g_per_cm3": 14.68, "volume_Å3_per_atom": 14.39, "magnetic_order": "none", "formation_energy_with_spin_orbit_eV_per_atom": -0.092, "band_gap_with_spin_orbit_eV": 0.0, "states_at_fermi_level_with_spin_orbit_per_eV_per_atom": 0.26, "dimensions_of_bonding": 3, "is_polar": false, "nearest_neighbours_Å": {"Pt–B": 2.15, "Pt–Ag": 2.86}, "neighbours": {"Pt": "3 B at 2.15 Å, 3 Ag at 2.86 Å and 3 Pt at 2.93 Å", "Ag": "6 Pt at 2.86 Å and 6 Ag at 3.14 Å [cuboctahedron]", "B": "6 Pt at 2.15 Å [BPt₆ octahedron, angles 86 to 94°]"}, "lowest_mixture_of_other_formulas": [{"formula": "Pt3AgB", "space_group": "C2/m", "share_of_atoms": 0.833, "formation_energy_eV_per_atom": -0.258, "structure_is_from": "OQMD"}, {"formula": "Ag", "share_of_atoms": 0.083}, {"formula": "B", "share_of_atoms": 0.083}], "energy_above_that_mixture_meV_per_atom": 90}, "notes_on_the_results": {"notes": ["Another structure of this formula, one from Alexandria in space group Cmcm, lies 90 meV per atom below the crystal. That structure has a formation energy of −0.214 eV per atom and 13.8 Å³ per atom, and is listed with 8 atoms in its primitive cell. On its own mesh of k-points, that structure's gap is zero in r²SCAN.", "No lower state came from starting with parallel spins."]}, "run_times": {"relaxation_and_ground_state": ["The learned potential PET-MAD, first guess at the structure, which DFT may not use (4 atoms): 18 s on 4 vCPUs (Intel Xeon).", "Our DFT code, r²SCAN single point, 4 runs (4 atoms): from 7 s (722 k-points, light settings) to 11 s (722 k-points, spin-polarised, light settings) on 4 vCPUs (Intel Xeon), summing to 37 s.", "Our DFT code, r²SCAN relaxation (4 atoms, 722 k-points, 9 steps): 22 s on 4 vCPUs (Intel Xeon).", "Our DFT code, r²SCAN relaxation (4 atoms, 4,624 k-points, 7 steps): 30 s on 16 vCPUs (Intel Xeon).", "Our DFT code, r²SCAN single point with band energies (4 atoms, 800 k-points, bands at 438 k-points): 22 s on 4 vCPUs (Intel Xeon).", "Our DFT code, r²SCAN single point with density of states (4 atoms, 2,700 k-points): 17 s on 4 vCPUs (Intel Xeon).", "Our DFT code, r²SCAN+SOC single point with density of states (4 atoms, 2,700 k-points): 21 s on 16 vCPUs (Intel Xeon).", "Together these used 21 vCPU-minutes."]}}